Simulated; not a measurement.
{"formula": "La4SiO2", "space_group": "Cmcm", "property": "Bader charges", "method": {"name": "r²SCAN, with Bader's analysis of the density", "program": "our DFT code", "known_error": "In our tests on over 100 crystals, our DFT code's and VASP's mean charges of an element differed by 0.01 e in the median, and by about 0.3 e at most, in perchlorates, where our DFT code's match a calculation with all the electrons."}, "notes": ["Sites are numbered by element in the order of the structure's list, and are given only where an element's atoms differ by 0.05 e or more.", "A Bader charge is not an oxidation state: in a salt it's usually smaller, and in an alloy it also counts how the atoms share the space.", "Our own script averages the atoms' charges, and gives any maximum of the density on a bond between two like atoms of a non-metal or metalloid to those atoms.", "Electrons between the atoms, as in an electride, count as an atom's unless the density has a maximum there.", "The remaining notes are on the crystal's structure and ground state.", "r²SCAN can give a metal moments that are too large, or that the real one lacks, and can choose the wrong order."], "caution": "The crystal's structure or ground state is in some doubt; see the notes after the results.", "values": {"mean_charges_e": {"La": 1.21, "Si": -1.93, "O": -1.45}, "charges_of_unlike_sites_e": {"La1": 1.38, "La2": 1.1, "La3": 1.18}, "mean_basin_volumes_Å3": {"La": 24.6, "Si": 32.4, "O": 14.1}}, "structure": {"cell": {"a": 4.017, "b": 12.515, "c": 12.647}, "sites": [["La", "4a", 0, 0, 0], ["La", "4c", 0, 0.4319, 0.25], ["La", "8f", 0, 0.268, 0.6062], ["Si", "4c", 0, 0.1113, 0.25], ["O", "8f", 0, 0.375, 0.0589]], "relaxed_in": "r²SCAN", "starting_structure": "a calculated one from the Alexandria database"}, "ground_state": {"method": "r²SCAN", "program": "our DFT code", "energy_above_hull_meV_per_atom": 59, "magnetic_order": "ferromagnetic", "kind_of_order_is_decided_in_this_method": false}, "notes_on_the_results": {"notes": ["The remaining notes are on the crystal's structure and ground state.", "The magnetic order is undecided, since a rougher run with opposed spins, which are slight within the atomic spheres, ended near or below parallel spins and wasn't followed up."]}, "run_times": {"this_property": ["Our DFT code, r²SCAN single point with Bader charges, 2 runs (14 atoms, 288 k-points, spin-polarised): 44 to 59 s each on 16 vCPUs (AMD EPYC)."]}}